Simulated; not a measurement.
{"formula": "LiPaBr5", "space_group": "C2/c", "property": "effective masses", "method": {"name": "r²SCAN+rVV10 without spin–orbit coupling or phonons, as the bare bands' conductivity masses, averaged over each edge's carriers at 300 K", "program": "The DFT code and BoltzTraP2 26.3.1"}, "notes": ["A carrier's mass is the harmonic mean over directions.", "The distance to the next band is the least at one k-point, among the states within 0.1 eV of the edge.", "The moments are held in their order, which a real crystal may have lost at 300 K. Another order, even of nearly the same energy, can halve or double a heavy mass.", "Values are capped at 50 mₑ. A heavier mass is only rough, and the interpolation's noise can make it far too light.", "In reality an actinide's 5f bands are much changed by spin–orbit coupling and by correlation, which are left out, so the figures for any edge that is made of them are only a rough guide.", "Coordinates of k are in the reciprocal axes of the conventional cell.", "The remaining notes are on the crystal's structure and ground state.", "Few compounds of Pa have been made, so a missing competing phase is likelier than usual.", "A partly filled 5f shell has several states in r²SCAN, and a calculation can end in one that is up to 0.1 eV per atom above the lowest, with another gap and another ranking of the magnetic orders.", "r²SCAN puts the filled 5f levels of protactinium too high and the empty ones too low, so the real gap may be much wider than r²SCAN's, as it was by 1.5 to 2 eV in our tests of three dioxides.", "With spin–orbit coupling a gap in r²SCAN+rVV10 is usually too narrow, so it needn't be nearer the real one than the gap without.", "r²SCAN+rVV10 can choose the wrong magnetic order, or give one to a crystal that really has none."], "caution": "Some of these results are doubtful; see the notes after them.", "structure": {"cell": {"a": 10.777, "b": 9.48, "c": 10.776, "beta": 117.74}, "sites": [["Li", "4e", 0, 0.1416, 0.25], ["Pa", "4c", 0.25, 0.25, 0], ["Br", "4e", 0, 0.6734, 0.25], ["Br", "8f", 0.1153, 0.3163, 0.1567], ["Br", "8f", 0.1713, 0.0309, 0.4786]], "relaxed_in": "r²SCAN+rVV10", "starting_structure": "a calculated one from the Alexandria database"}, "values": {"electron_mass_mₑ": "over 50", "electron_masses_by_direction_mₑ": {"at 3° from [101]": 20, "along b": "over 50", "at 3° from [10−1]": "over 50"}, "electron_density_of_states_mass_mₑ": 18, "effective_density_of_conduction_states_at_300_K_per_cm3": 1.9e+21, "conduction_bottom_at": "zone-boundary point k = (1, 0, −0.5)", "distance_to_the_next_conduction_band_of_its_spin_eV": 0.11, "hole_mass_mₑ": "over 50", "hole_masses_by_direction_mₑ": {"at 7° from a": "over 50", "along b": "over 50", "at 7° from the normal to the ab plane": "over 50"}, "hole_density_of_states_mass_mₑ": 29, "effective_density_of_valence_states_at_300_K_per_cm3": 3.9e+21, "valence_top_at": "zone-boundary point k = (0, 0, 0.5)", "distance_to_the_next_valence_band_of_its_spin_eV": 2.1}, "ground_state": {"method": "r²SCAN+rVV10", "program": "dft", "energy_above_hull_meV_per_atom": 70, "magnetic_order": "antiferromagnetic"}, "notes_on_the_results": {"notes": ["Electrons, whose edge lies at the zone-boundary point k = (1, 0, −0.5): 20.0 mₑ at 3° from [101], 350 along b and 390 at 3° from [10−1], with a harmonic mean of 54. Their density-of-states mass, with all bands and valleys, is 17.9 mₑ. At the edge's own wavevector, the next band of its spin lies 0.16 eV higher. Among the states within 0.1 eV of the edge, that vertical distance falls to about 0.11 eV.", "The valence band comes within 0.02 eV of its top at the zone-boundary point k = (1, 0, −0.5) too.", "Holes, whose edge lies at the zone-boundary point k = (0, 0, 0.5): 27000 mₑ at 7° from a, 36000 along b and over 100000 at 7° from the normal to the ab plane, with a harmonic mean of 41000. Their band comes within 0.02 eV of that edge at the zone-boundary point k = (1, 0, −0.5), where the gap counts as direct. Their density-of-states mass, with all bands and valleys, is 28.9 mₑ. At the edge's own wavevector, the next band of its spin lies 2.23 eV lower. Among the states within 0.1 eV of the edge, that vertical distance falls to about 2.10 eV.", "HSE06 puts the conduction bottom at zone-boundary point k = (0.5, 0.5, 0), so the electrons' masses may differ from these.", "HSE06 puts the valence top at zone-boundary point k = (0.5, 0.5, 0), so the holes' masses may differ from these.", "The gap of these bands, 1.13 eV, is well under HSE06's, 3.27, so their edges may be other states than the real ones, or have other shapes.", "The remaining notes are on the crystal's structure and ground state.", "The ground state's moments on protactinium are the spins alone, without the orbital moments that spin–orbit coupling brings. The real moments on protactinium, and their order, may be quite different, or they may vanish."], "on_the_method": {"known_error": "We have no test on magnets or on bands as narrow as its electrons' and holes', whose masses depend strongly on the functional, and whose real carriers often hop as small polarons."}}, "run_times": {"this_property": ["r²SCAN+rVV10 single point with band energies, 4 runs (14 atoms, 98 k-points, spin-polarised): from 33 s (bands at 94 k-points) to 88 s (bands at 320 k-points) on 16 vCPUs (Intel Xeon), summing to 4.1 min.", "BoltzTraP2, band interpolation and Boltzmann transport (14 atoms, 10 bands, 122 irreducible k-points): 5 s on 4 vCPUs (AMD EPYC).", "Together these used 65 vCPU-minutes."]}}